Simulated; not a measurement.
{"formula": "Eu3VO5(OH)3", "space_group": "P2_1/m", "property": "magnetic ground state among collinear orders", "method": {"name": "r²SCAN", "program": "dft", "known_error": "On compounds whose moments are Eu's in our tests, it told rightly whether a magnet has a net moment or is an antiferromagnet in 40 of 65, gave a net moment to 25 of the 51 antiferromagnets, and gave moments to all 6 that have no magnetic order. Its competing phases and elements may have used any of our builds. Put on one zero, their energies agreed within 0.13 meV per atom in nine of ten, but about one magnetic run in fifty ended in another state."}, "notes": ["The moments are spins alone, and a site's is that within a sphere whose radius is about 0.4 of its atom's shortest bond.", "A label such as Eu1 counts that element's sites, in the structure's order.", "The polarisation is averaged over about 0.1 eV.", "r²SCAN can make the volume of a compound of divalent Eu 5% too small. It also binds trivalent Eu too weakly, by about 0.6 eV for each Eu atom beyond its usual error, in our test against measurement.", "r²SCAN can choose the wrong magnetic order in a metal."], "caution": "Some of these results are doubtful; see the notes after them.", "values": {"magnetic_order": "ferromagnetic", "kind_of_order_is_decided_in_this_method": false, "net_moment_μB_per_formula_unit": 19.0, "magnetisation_T": 1.27, "site_moments_μB": {"Eu1": 6.26, "Eu2": 6.16, "V": 0.04, "O3": -0.04, "O5": -0.04}, "spin_polarisation_at_fermi_level_percent": 100, "whole_band_gap_of_the_insulating_spin_eV": 2.96, "list_of_orders": [{"order": "parallel spins", "energy_meV_per_magnetic_atom": 0}, {"order": "spins opposed in none of the Eu1–Eu2 pairs at 3.73 Å, all of the Eu2–Eu2 pairs at 3.76 Å, all at 3.82 Å and none of the Eu1–Eu2 pairs at 4.50 Å", "energy_meV_per_magnetic_atom": 1.6}, {"order": "spins opposed in all of the Eu1–Eu2 pairs at 3.73 Å, all of the Eu2–Eu2 pairs at 3.76 Å, none at 3.82 Å and none of the Eu1–Eu2 pairs at 4.50 Å", "energy_meV_per_magnetic_atom": 1.8}]}, "structure": {"cell": {"a": 5.58, "b": 10.429, "c": 6.199, "beta": 105.06}, "sites": [["Eu", "2e", 0.2307, 0.25, 0.1953], ["Eu", "4f", 0.3179, 0.0455, 0.7042], ["V", "2e", 0.8128, 0.25, 0.5185], ["O", "2e", 0.4611, 0.25, 0.9072], ["O", "2e", 0.9476, 0.25, 0.7951], ["O", "4f", 0.014, 0.6291, 0.5983], ["O", "4f", 0.2672, 0.0214, 0.0686], ["O", "4f", 0.4445, 0.6333, 0.5361], ["H", "2e", 0.6368, 0.25, 0.9174], ["H", "4f", 0.1516, 0.5403, 0.0987]], "relaxed_in": "r²SCAN", "starting_structure": "a guess, made by putting other elements into another crystal's structure, and relaxing or resizing it with learned potentials"}, "ground_state": {"method": "r²SCAN", "program": "dft", "energy_above_hull_meV_per_atom": 0}, "notes_on_the_results": {"notes": ["By their coarse meshes of k-points, the list's energies can be several meV off.", "Its Eu has a moment of about 6 μB, which marks it as trivalent, or nearly so. The real trivalent ion has no moment in its ground state, since its orbital moment, which is left out here, cancels its spin. r²SCAN also puts its one empty majority-spin 4f level at or just above the Fermi level, which closes any real gap or makes it far too narrow.", "The magnetic order is undecided, since the lowest states are too close to rank with confidence. One of them has opposed spins and no net moment, and the values are for another.", "This is the lowest state found from 26 collinear starts. The list's distances and energies, per Eu, are from rougher runs with fewer k-points, on the structure relaxed from parallel spins. With the full k-points, and relaxed only where that promised a gain, the best other state lies 1.6 meV per Eu higher. The list leaves out further states, from +2.1 up.", "The ground state's Fermi level lies less than 0.1 eV above a gap of about 0.4 eV, with 2 electrons between them for every 30 atoms, and about 0.1 eV below a gap of about 0.8 eV, with 4 holes between them for every 30 atoms. It is a half-metal, with its gap in the minority spin. r²SCAN puts europium's filled 4f states too high, which often closes a gap, and then makes its magnetic order and spin polarisation unreliable. In that functional the crystal's electrons nearly fill whole bands, so the real one may well be a semiconductor."]}}